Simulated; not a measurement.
{"series": "Guests put into the same voids of amorphous Hf₄₁Si₁₁N₄₈, in which only the guest changes", "guest": "In", "host": "amorphous Hf₄₁Si₁₁N₄₈", "what": "One extra In atom, put in turn into each cell's roomiest void and the roomiest that lies 4.5 Å or more from that, and the lowest way that was found out of the place in which it comes to rest. That can be the site of a host atom, which it has pushed away. These are single hops, often uphill or with neighbours moving too, and not a path across the film.", "method": "Plane-wave PAW DFT in our DFT code, in neutral cells at the host's own lattice, with a Gaussian smearing of 0.1 eV and no vibrational terms. r²SCAN relaxed the atoms to about 0.025 eV/Å, and ran climbing-image elastic bands to 0.06, at the one k-point (¼, ¼, ¼) and without the program's default test that a top has only one unstable direction. Its energies are single points with a search for lower electronic states, on a shifted 2×2×2 mesh, with a smooth cutoff centred on 510 eV, and are extrapolated to no smearing. PBEsol and RPBE have the same structures, scaled to the host's volume in that functional, with no relaxation or search of their own, so a very low barrier can come out negative. They start from r²SCAN's state, or for a foreign guest from V to Ni afresh, with a moment on it.", "search": "The learned potential PET-MAD-S 1.6 let the guest fall, up to six times, to any lower state that it found within 2 Å or behind a barrier under 0.3 eV. It then pulled it in up to 16 directions until it rested in a well 2 Å or more away, and relaxed up to six of those paths. r²SCAN ran up to four of the lowest. From r²SCAN's start, another learned potential then made bands to up to 32 points around the guest, and r²SCAN ran up to three of the lowest. Where r²SCAN met a lower start, both searches proposed again from there, for up to six rounds in all. r²SCAN's lowest band from the last start that moves the guest 1.8 Å or more is given, with any that ends in a well preferred.", "definitions": "The solution energy is the cell's with the guest, less the host's and that of an atom of the guest's element. Where the host relaxed to a lower state once the guest was taken out, that state is the reference (host_settled_by_eV). The barrier is the path's top over its start, and the top over the element is the sum of those two. Any settling of the glass along the path counts in its top and end. An element's reference is its crystal, relaxed in each functional: body-centred tetragonal In. A rate is (kT/h) exp(−barrier/kT), with that prefactor assumed, for a guest that is already at the start. It ignores the hop back, and so is no rate of diffusion. Neighbours lie within 0.45 Å of the sum of the two covalent radii. Charges and volumes are Bader's, and are null where the program warned of unstable basins at or beside the guest, and for Be, whose charges proved erratic. Moments are Hirshfeld's, and in a host that is otherwise no magnet a small one on the cell alone may be an artefact. atoms_near lists those within 3.6 Å of the guest, by their x, y and z from it in Å. band is at the one k-point, and gives each image's distance of the guest from its start in Å, and its energy in eV. Of the other bands, an unfinished one was usually stopped as too high, so its top is no saddle, and one to no well ends under 0.05 eV below its top. band's_warnings are the program's own codes. estimated_change_at_a_relaxed_volume_eV comes from the pressures and the bulk modulus, and isn't included in any value.", "lab_check": "This missed its check. It rests on three loose measurements of Cu's activation energy, with a mark of 25% on average. The last probably includes the energy of solution, and our mean top over the element is 58% under it. We found no value that we could use for amorphous Ta–N, Ta–Si–N, Ti–Si–N, W–N or a carbide. In 32 scored cases in metallic glasses the same barrier was on average 53% off, and too low in all. So these single hops' barriers and rates shouldn't be taken for those of long-range diffusion. No solution energy was checked.", "known_errors": "Sites differ, so in nitrides and carbides a case's mean solution energy has a standard error of about 0.24 eV (34% of its typical size), and its mean barrier one of 0.23 eV (18%). In other hosts those are 0.16 eV (26%) and 0.18 eV (16%). A missed path leaves a barrier too high, and a missed site leaves a solution energy too high and usually its barrier too low. A settling of the glass that no run exposed counts as binding, and leaves a solution energy too low. The later rounds of the search lowered the first round's top by over 0.1 eV in 161 of 791 voids. In 5% of hops the motion across the top is chiefly the host's, so the barrier of the guest's own step may differ. In 15 cases, a search twice as hard from another seed moved 90 solution energies by a mean of 0.24 eV (31% of their mean size): 22 down and 14 up by over 0.1 eV, and at worst by 2.0. It moved 88 barriers by a mean of 0.29 eV (22% of their mean size): 22 down and 24 up by over 0.1 eV, and at worst by 2.5. It moved those 15 cases' mean barriers by a mean of 0.16 eV (12% of their mean size). Going from the one k-point to the mesh moved 1309 barriers of voids and vacancies by a mean of 0.05 eV (5% of their mean size), and a 3×3×3 mesh then moved 16 voids' barriers by a mean of 0.02 eV (1% of their mean size). VASP's r²SCAN, on the same structures, differed from 23 barriers by a mean of 0.005 eV (0.5% of their mean size). The test of a top's order left 13 voids' barriers unchanged, 12 of them in metallic glasses. Three more, in trial cells of nitrides, gave no comparison, as the repeat found a lower start. No larger cell was tried.", "the_host": {"cells": "3 periodic cells with no surface, chosen from four or five for a low energy and no strong Bragg peak, though so small a cell can be partly ordered or demixed. Learned potentials quenched them from the melt (NEP89, under 1 GPa, at about 600 K/ps; PET-MAD-S 1.6 at about 300 K/ps), with springs to keep hot anions from pairing. The learned PET-MAD-S 1.6 annealed each briefly and kept whichever of 430 or more local disturbances, swaps of unlike atoms among them, lowered it, and r²SCAN relaxed it to about zero stress. Such a glass can still settle further, and a deposited film can be more porous, less pure or crystalline.", "atoms_in_a_cell": {"Hf": 46, "N": 54, "Si": 12}, "in_r²SCAN_without_spin": {"density_g_cm3": 9.89, "one_cell's_rough_bulk_modulus_GPa": 170, "states_at_the_Fermi_level_per_eV_and_atom": 0.15, "mean_Bader_charges_e": {"Hf": 2.19, "N": -1.85, "Si": -0.09}}}, "over_the_voids": {"solution_energy_eV": {"count": 6, "mean": {"r²SCAN": 1.44, "PBEsol": 1.21, "RPBE": 1.62}, "r²SCAN's_range": [1.02, 2.18], "r²SCAN's_standard_error": 0.16, "methods'_agreement_beyond_0.05_eV": {"on_each_member's_sign": {"agree": 6, "disagree": 0}, "on_each_pair's_order": {"agree": 9, "disagree": 6}}}, "barrier_eV": {"count": 6, "mean": {"r²SCAN": 1.8, "PBEsol": 1.73}, "r²SCAN's_range": [0.73, 2.92], "r²SCAN's_standard_error": 0.31, "methods'_agreement_beyond_0.05_eV": {"on_each_member's_sign": {"agree": 6, "disagree": 0}, "on_each_pair's_order": {"agree": 12, "disagree": 3}}}, "top_over_the_element_eV": {"count": 6, "mean": {"r²SCAN": 3.24, "PBEsol": 2.94, "RPBE": 3.22}, "r²SCAN's_range": [4.35], "r²SCAN's_standard_error": 0.24, "methods'_agreement_beyond_0.05_eV": {"on_each_member's_sign": {"agree": 6, "disagree": 0}, "on_each_pair's_order": {"agree": 9, "disagree": 0, "too_close_to_tell": 6}}}}, "voids": [{"cell": 1, "took_the_site_of_a_host_atom": "Si", "solution_energy_eV": {"r²SCAN": 1.02, "PBEsol": 0.82, "RPBE": 1.17}, "barrier_eV": {"r²SCAN": 2.42, "PBEsol": 2.1, "RPBE": 2.27}, "top_over_the_element_eV": {"r²SCAN": 3.44, "PBEsol": 2.92, "RPBE": 3.44}, "end_over_start_eV": {"r²SCAN": 0.1, "PBEsol": 0.01, "RPBE": 0.08}, "log10_of_the_hop's_rate_per_s": {"100 °C": {"r²SCAN": -19.7, "PBEsol": -15.5, "RPBE": -17.7, "spread": 4.2}, "400 °C": {"r²SCAN": -4.9, "PBEsol": -2.6, "RPBE": -3.8, "spread": 2.3}}, "in_r²SCAN": {"start's_distance_from_the_void_Å": 2.4, "at_the_start": {"neighbours": {"Hf": {"count": 5, "shortest_Å": 3.01, "mean_Å": 3.15}, "N": {"count": 1, "shortest_Å": 2.38, "mean_Å": 2.38}, "Si": {"count": 1, "shortest_Å": 2.68, "mean_Å": 2.68}}, "charge_e": -0.18, "volume_Å³": 25.3, "moment_μB": 0.0, "atoms_near": "N 0.82 2.22 0.29; Si 1.83 -1.16 1.57; Si -0.44 0.42 -2.93; Hf -2.58 -0.54 -1.45; Si 2.95 -0.44 -0.60; Hf -0.07 2.20 2.14; Hf 0.99 -1.83 -2.26; Hf -0.88 -0.81 2.89; Si 1.04 -3.14 0.74; Hf 2.83 1.84 0.84; N -1.78 1.17 2.79"}, "host_atoms_displaced_over_1_Å_at_the_start": {"Hf": 1, "Si": 2}, "rise_in_the_cell's_pressure_on_insertion_GPa": 1.4, "estimated_change_at_a_relaxed_volume_eV": {"solution_energy": -0.06, "barrier": -0.05}, "at_the_top": {"neighbours": {"Hf": {"count": 5, "shortest_Å": 2.76, "mean_Å": 3.04}, "Si": {"count": 2, "shortest_Å": 2.5, "mean_Å": 2.52}}, "charge_e": -0.81, "volume_Å³": 26.6, "moment_μB": 0.0, "atoms_near": "Si 1.02 2.09 -0.93; Si 2.23 0.21 1.18; Hf -1.00 -2.30 -1.15; Hf -0.59 0.69 2.66; N -2.66 -0.98 -0.86; Hf 1.36 -0.16 -2.72; Hf -2.27 0.98 -1.84; N -2.12 -0.61 2.64; Hf -3.38 -0.21 0.90; N -0.74 0.51 -3.43"}, "moving_most_across_the_top": "Si, 2.5 Å from the guest", "at_the_end": {"neighbours": {"Hf": {"count": 7, "shortest_Å": 2.94, "mean_Å": 3.19}, "Si": {"count": 4, "shortest_Å": 2.6, "mean_Å": 2.75}}, "charge_e": -0.42, "volume_Å³": 22.2, "moment_μB": 0.0}, "jump_Å": 3.56, "neighbours_left_behind": 5, "other_atoms_that_moved_over_1_Å": ["Si 2.6", "Si 2.5"], "band": [[0.0, 0.0], [0.8, 0.47], [1.2, 1.69], [1.4, 1.84], [1.4, 1.63], [1.4, 1.58], [1.4, 2.35], [1.7, 2.4], [2.5, 1.74], [3.4, 0.52], [3.6, 0.0]], "other_bands'_tops_eV": ["4.57 (unfinished)"], "moved_with_spin": false, "rise_in_the_cell's_pressure_from_start_to_top_GPa": 0.49}}, {"cell": 1, "took_the_site_of_a_host_atom": "Si", "solution_energy_eV": {"r²SCAN": 1.33, "PBEsol": 1.3, "RPBE": 1.44}, "barrier_eV": {"PBEsol": 1.54, "RPBE": 1.46}, "top_over_the_element_eV": {"r²SCAN": 2.93, "PBEsol": 2.83, "RPBE": 2.9}, "end_over_start_eV": {"r²SCAN": 1.53, "PBEsol": 1.43, "RPBE": 1.42}, "log10_of_the_hop's_rate_per_s": {"100 °C": {"r²SCAN": -8.8, "PBEsol": -7.9, "RPBE": -6.8, "spread": 2.0}, "400 °C": {"r²SCAN": 1.1, "PBEsol": 1.6, "RPBE": 2.2, "spread": 1.1}}, "in_r²SCAN": {"start's_distance_from_the_void_Å": 1.9, "at_the_start": {"neighbours": {"Hf": {"count": 4, "shortest_Å": 2.87, "mean_Å": 2.99}, "Si": {"count": 2, "shortest_Å": 2.57, "mean_Å": 2.58}}, "charge_e": -0.28, "volume_Å³": 23.9, "moment_μB": 0.0, "cell's_moment_μB": 0.6, "atoms_near": "Si 0.31 -0.75 -2.44; Si 2.23 1.01 -0.84; Hf -2.16 1.78 -0.60; Si 2.73 -1.23 0.01; Hf 0.66 -2.65 1.22; Hf 2.12 0.39 2.14; Hf -0.52 1.77 2.43; N -1.37 -2.67 0.56; N -3.24 0.05 -0.27; N 0.18 0.04 3.32; N -2.37 1.87 1.58"}, "host_atoms_displaced_over_1_Å_at_the_start": {"N": 1, "Si": 2}, "rise_in_the_cell's_pressure_on_insertion_GPa": 2.21, "estimated_change_at_a_relaxed_volume_eV": {"solution_energy": -0.14, "barrier": -0.1}, "at_the_top": {"neighbours": {"Hf": {"count": 3, "shortest_Å": 2.65, "mean_Å": 3.22}, "Si": {"count": 3, "shortest_Å": 2.45, "mean_Å": 2.55}}, "charge_e": -0.27, "volume_Å³": 26.0, "moment_μB": 0.0, "cell's_moment_μB": 0.7, "atoms_near": "Si 1.43 -1.94 -0.42; Si 2.48 0.17 0.69; Si -0.52 1.98 -1.65; Hf -2.24 1.16 0.82; Hf 0.52 -0.03 -3.41; Si 2.73 0.96 -1.92; N -3.29 -0.62 1.16; Hf -1.64 -2.07 -2.38"}, "moving_most_across_the_top": "the guest", "at_the_end": {"neighbours": {"Hf": {"count": 3, "shortest_Å": 2.82, "mean_Å": 2.88}, "Si": {"count": 3, "shortest_Å": 2.46, "mean_Å": 2.6}}, "charge_e": -0.5, "volume_Å³": 24.3, "moment_μB": 0.0}, "jump_Å": 2.34, "neighbours_left_behind": 3, "other_atoms_that_moved_over_1_Å": ["Si 1.4"], "band": [[0.0, 0.0], [0.0, 0.12], [0.1, 0.44], [0.2, 0.56], [0.8, 1.06], [1.2, 1.41], [1.6, 1.64], [2.1, 1.5], [2.2, 1.48], [2.3, 1.54], [2.3, 1.48]], "other_bands'_tops_eV": ["1.91", "1.97", "2.37 (unfinished)"], "moved_with_spin": false, "rise_in_the_cell's_pressure_from_start_to_top_GPa": 0.69}}, {"cell": 2, "solution_energy_eV": {"PBEsol": 1.06, "RPBE": 1.63}, "barrier_eV": {"PBEsol": 1.67, "RPBE": 1.27}, "top_over_the_element_eV": {"PBEsol": 2.73, "RPBE": 2.9}, "end_over_start_eV": {"PBEsol": 0.93, "RPBE": 0.79}, "log10_of_the_hop's_rate_per_s": {"100 °C": {"r²SCAN": -8.7, "PBEsol": -9.6, "RPBE": -4.3, "spread": 5.3}, "400 °C": {"r²SCAN": 1.2, "PBEsol": 0.7, "RPBE": 3.6, "spread": 2.9}}, "in_r²SCAN": {"start's_distance_from_the_void_Å": 0.4, "at_the_start": {"neighbours": {"Hf": {"count": 9, "shortest_Å": 2.76, "mean_Å": 3.19}, "N": {"count": 2, "shortest_Å": 2.23, "mean_Å": 2.35}}, "charge_e": -0.12, "volume_Å³": 23.8, "moment_μB": 0.0, "atoms_near": "N 1.65 1.37 -0.59; N 1.31 -0.77 1.94; Hf -2.66 0.56 0.44; N -1.74 1.51 -1.54; Hf 2.76 0.28 0.82; N -0.52 -2.70 1.36; Hf 0.71 2.99 0.59; N -2.87 -1.15 -0.56; Hf 0.70 -1.53 -2.67; Hf 1.52 -2.68 0.82; Hf -0.63 -1.11 2.99; Hf -1.23 -3.02 -0.67; N 0.85 -3.14 -1.10; N -0.23 0.18 -3.43; Hf -2.22 -0.22 -2.69; Hf 0.01 2.13 -2.79; N 1.75 2.05 2.26; N -2.60 0.03 2.44; N -1.31 -2.14 -2.57"}, "host_atoms_displaced_over_1_Å_at_the_start": {}, "rise_in_the_cell's_pressure_on_insertion_GPa": 0.8, "estimated_change_at_a_relaxed_volume_eV": {"solution_energy": -0.02, "barrier": -0.15}, "at_the_top": {"neighbours": {"Hf": {"count": 5, "shortest_Å": 2.69, "mean_Å": 3.09}, "N": {"count": 1, "shortest_Å": 2.26, "mean_Å": 2.26}}, "charge_e": 0.04, "volume_Å³": 26.8, "moment_μB": 0.0, "atoms_near": "N -0.43 -0.21 -2.21; Hf 2.29 1.39 0.22; Hf -2.16 -1.68 0.35; N 1.16 2.39 1.65; N 2.87 -0.37 -1.27; Hf -2.23 0.79 -2.10; N 1.53 2.13 -1.81; N -1.34 -1.98 2.17; N -3.26 0.07 -0.49; Hf 1.50 0.19 -2.94; N -1.43 2.76 -1.66; Hf 1.19 0.78 3.24; N 3.11 0.20 1.74"}, "moving_most_across_the_top": "the guest", "at_the_end": {"neighbours": {"Hf": {"count": 7, "shortest_Å": 2.77, "mean_Å": 3.11}, "N": {"count": 3, "shortest_Å": 2.35, "mean_Å": 2.44}}, "charge_e": 0.07, "volume_Å³": 22.5, "moment_μB": 0.0}, "jump_Å": 3.95, "neighbours_left_behind": 9, "other_atoms_that_moved_over_1_Å": [], "band": [[0.0, 0.0], [0.1, 0.13], [0.5, 0.46], [0.9, 0.77], [1.6, 1.34], [2.3, 1.63], [2.9, 1.36], [3.3, 1.1], [3.5, 0.95], [3.7, 0.96], [4.0, 0.85]], "other_bands'_tops_eV": ["1.63", "1.90", "2.47 (unfinished)"], "moved_with_spin": false, "rise_in_the_cell's_pressure_from_start_to_top_GPa": 1.6}}, {"cell": 2, "solution_energy_eV": {"r²SCAN": 2.18, "PBEsol": 2.0, "RPBE": 2.42}, "barrier_eV": {"r²SCAN": 0.73, "PBEsol": 0.73, "RPBE": 0.48}, "top_over_the_element_eV": {"PBEsol": 2.73, "RPBE": 2.9}, "end_over_start_eV": {"PBEsol": -0.94, "RPBE": -0.79}, "log10_of_the_hop's_rate_per_s": {"100 °C": {"r²SCAN": 3.0, "PBEsol": 3.0, "RPBE": 6.3, "spread": 3.3}, "400 °C": {"r²SCAN": 7.6, "PBEsol": 7.7, "RPBE": 9.5, "spread": 1.9}}, "in_r²SCAN": {"start's_distance_from_the_void_Å": 0.4, "at_the_start": {"neighbours": {"Hf": {"count": 7, "shortest_Å": 2.77, "mean_Å": 3.11}, "N": {"count": 3, "shortest_Å": 2.35, "mean_Å": 2.44}}, "charge_e": 0.06, "volume_Å³": 22.5, "moment_μB": 0.0, "atoms_near": "N 1.72 0.59 1.48; N -1.09 1.14 -1.93; N 1.66 0.36 -1.82; Hf 2.71 -0.55 -0.09; Hf -0.48 1.63 2.32; N -0.06 -2.08 -2.16; Si 0.57 1.61 -2.48; Hf -0.93 -2.87 -0.27; N -2.54 -1.58 -0.77; N -2.30 1.83 1.01; Hf -1.24 2.86 -0.51; Hf -3.11 -0.01 0.55; Hf -1.73 -0.87 -2.55; N -0.48 -0.29 3.28; N 1.02 2.88 -1.33; Hf 1.55 -0.86 3.10"}, "host_atoms_displaced_over_1_Å_at_the_start": {}, "rise_in_the_cell's_pressure_on_insertion_GPa": 1.49, "estimated_change_at_a_relaxed_volume_eV": {"solution_energy": -0.07, "barrier": -0.1}, "at_the_top": {"neighbours": {"Hf": {"count": 5, "shortest_Å": 2.69, "mean_Å": 3.09}, "N": {"count": 1, "shortest_Å": 2.26, "mean_Å": 2.26}}, "charge_e": 0.04, "volume_Å³": 26.8, "moment_μB": 0.0, "atoms_near": "N -0.43 -0.21 -2.21; Hf 2.29 1.39 0.21; Hf -2.16 -1.68 0.35; N 1.16 2.39 1.65; N 2.86 -0.37 -1.27; Hf -2.23 0.79 -2.10; N 1.53 2.13 -1.81; N -1.34 -1.99 2.17; N -3.26 0.07 -0.49; Hf 1.50 0.19 -2.94; N -1.43 2.76 -1.67; Hf 1.19 0.78 3.24; N 3.11 0.20 1.74"}, "moving_most_across_the_top": "the guest", "at_the_end": {"neighbours": {"Hf": {"count": 9, "shortest_Å": 2.75, "mean_Å": 3.19}, "N": {"count": 2, "shortest_Å": 2.23, "mean_Å": 2.35}}, "charge_e": -0.12, "volume_Å³": 23.8, "moment_μB": 0.0}, "jump_Å": 3.95, "neighbours_left_behind": 8, "other_atoms_that_moved_over_1_Å": [], "band": [[0.0, 0.0], [0.5, 0.1], [1.0, 0.09], [1.1, 0.22], [1.2, 0.51], [1.7, 0.77], [2.3, 0.49], [3.0, -0.06], [3.6, -0.46], [3.9, -0.73], [4.0, -0.86]], "other_bands'_tops_eV": ["0.77", "0.90", "3.41 (unfinished)", "4.54 (unfinished)"], "moved_with_spin": false, "rise_in_the_cell's_pressure_from_start_to_top_GPa": 0.91}}, {"cell": 3, "solution_energy_eV": {"r²SCAN": 1.37, "PBEsol": 1.08, "RPBE": 1.52}, "barrier_eV": {"r²SCAN": 1.55, "PBEsol": 1.59, "RPBE": 1.4}, "top_over_the_element_eV": {"r²SCAN": 2.92, "PBEsol": 2.67, "RPBE": 2.92}, "end_over_start_eV": {"r²SCAN": -0.62, "PBEsol": -0.54, "RPBE": -0.58}, "log10_of_the_hop's_rate_per_s": {"100 °C": {"r²SCAN": -8.0, "PBEsol": -8.6, "RPBE": -6.1, "spread": 2.5}, "400 °C": {"r²SCAN": 1.6, "PBEsol": 1.2, "RPBE": 2.6, "spread": 1.4}}, "in_r²SCAN": {"start's_distance_from_the_void_Å": 1.2, "at_the_start": {"neighbours": {"Hf": {"count": 6, "shortest_Å": 2.85, "mean_Å": 2.99}, "Si": {"count": 2, "shortest_Å": 2.68, "mean_Å": 2.81}}, "charge_e": -0.71, "volume_Å³": 25.0, "moment_μB": 0.0, "atoms_near": "Si 1.57 1.02 -1.92; Hf -1.99 0.61 1.95; Hf 1.35 -2.06 -1.47; Hf -2.50 -1.36 -0.73; Hf 2.67 0.99 0.77; Si 2.07 -1.79 1.10; N -0.76 2.44 1.54; N 1.11 -0.42 -2.79; Hf 0.20 3.00 -0.50; N -0.87 -2.24 -2.06; N -0.47 -0.50 3.13; N -3.24 0.27 0.31; Hf -0.54 -2.51 2.06; N 3.16 0.96 -1.29"}, "host_atoms_displaced_over_1_Å_at_the_start": {"Hf": 1, "N": 1, "Si": 2}, "rise_in_the_cell's_pressure_on_insertion_GPa": 1.69, "estimated_change_at_a_relaxed_volume_eV": {"solution_energy": -0.08, "barrier": -0.18}, "at_the_top": {"neighbours": {"Hf": {"count": 4, "shortest_Å": 2.76, "mean_Å": 2.81}, "Si": {"count": 1, "shortest_Å": 2.54, "mean_Å": 2.54}}, "charge_e": -0.85, "volume_Å³": 27.4, "moment_μB": 0.0, "atoms_near": "Si 2.24 -0.70 -0.99; Hf -2.24 -1.24 1.05; Hf -0.34 -0.73 -2.65; Hf 1.31 2.49 -0.22; N -1.99 0.80 1.83; Hf -0.22 0.97 2.71; Si 2.29 -1.65 1.25; N 1.02 2.63 1.91; N -1.58 -3.12 0.27; Si 0.00 2.28 -2.75"}, "moving_most_across_the_top": "the guest", "at_the_end": {"neighbours": {"Hf": {"count": 8, "shortest_Å": 2.99, "mean_Å": 3.2}, "Si": {"count": 1, "shortest_Å": 2.76, "mean_Å": 2.76}}, "charge_e": -1.06, "volume_Å³": 30.6, "moment_μB": 0.0}, "jump_Å": 3.8, "neighbours_left_behind": 5, "other_atoms_that_moved_over_1_Å": ["Si 2.9", "Si 1.5"], "band": [[0.0, 0.0], [0.3, 0.18], [1.1, 0.97], [2.3, 1.68], [3.2, 1.35], [3.9, 0.87], [4.3, 0.75], [4.4, 0.35], [4.6, 0.45], [3.9, -0.39], [3.8, -0.6]], "other_bands'_tops_eV": ["1.72", "2.11 (unfinished)", "3.86 (unfinished)", "3.89 (unfinished)"], "proposed_paths_that_gave_no_band": 1, "moved_with_spin": false, "rise_in_the_cell's_pressure_from_start_to_top_GPa": 1.34}}, {"cell": 3, "solution_energy_eV": {"r²SCAN": 1.43, "PBEsol": 1.01, "RPBE": 1.57}, "barrier_eV": {"r²SCAN": 2.92, "PBEsol": 2.77, "RPBE": 2.69}, "top_over_the_element_eV": {"r²SCAN": 4.35, "PBEsol": 3.78, "RPBE": 4.26}, "end_over_start_eV": {"r²SCAN": 2.09, "PBEsol": 2.15, "RPBE": 1.85}, "log10_of_the_hop's_rate_per_s": {"100 °C": {"r²SCAN": -26.5, "PBEsol": -24.6, "RPBE": -23.4, "spread": 3.1}, "400 °C": {"r²SCAN": -8.7, "PBEsol": -7.6, "RPBE": -7.0, "spread": 1.7}}, "in_r²SCAN": {"start's_distance_from_the_void_Å": 1.5, "at_the_start": {"neighbours": {"Hf": {"count": 6, "shortest_Å": 2.87, "mean_Å": 3.1}, "N": {"count": 1, "shortest_Å": 2.17, "mean_Å": 2.17}, "Si": {"count": 1, "shortest_Å": 2.59, "mean_Å": 2.59}}, "charge_e": -0.1, "volume_Å³": 23.3, "moment_μB": 0.0, "atoms_near": "N 1.23 -1.43 -1.08; Si 1.68 1.77 -0.87; Hf -0.75 2.53 1.12; Hf -0.04 -0.41 2.87; N -0.02 -2.35 1.73; Hf -1.04 1.72 -2.25; N -2.46 1.90 -0.45; Hf -2.21 -1.98 1.25; Hf 0.28 -3.21 -0.23; Hf 1.92 -0.22 -2.76; Si 2.87 -1.67 -0.58; N -1.80 -2.87 -0.60; N 2.16 -0.60 2.78"}, "host_atoms_displaced_over_1_Å_at_the_start": {"Hf": 1, "N": 1, "Si": 2}, "rise_in_the_cell's_pressure_on_insertion_GPa": 1.83, "estimated_change_at_a_relaxed_volume_eV": {"solution_energy": -0.09, "barrier": -0.04}, "at_the_top": {"neighbours": {"Hf": {"count": 4, "shortest_Å": 2.73, "mean_Å": 2.92}, "N": {"count": 2, "shortest_Å": 2.11, "mean_Å": 2.13}, "Si": {"count": 1, "shortest_Å": 2.67, "mean_Å": 2.67}}, "charge_e": 0.38, "volume_Å³": 21.0, "moment_μB": 0.0, "cell's_moment_μB": 0.6}, "moving_most_across_the_top": "the guest", "at_the_end": {"neighbours": {"Hf": {"count": 4, "shortest_Å": 2.91, "mean_Å": 3.03}, "N": {"count": 1, "shortest_Å": 2.21, "mean_Å": 2.21}, "Si": {"count": 3, "shortest_Å": 2.47, "mean_Å": 2.53}}, "charge_e": 0.11, "volume_Å³": 20.7, "moment_μB": 0.0}, "jump_Å": 4.14, "neighbours_left_behind": 6, "other_atoms_that_moved_over_1_Å": ["Si 2.1"], "band": [[0.0, 0.0], [0.1, 1.37], [0.2, 1.65], [1.0, 2.25], [2.1, 2.93], [3.0, 2.72], [3.6, 2.49], [3.8, 2.7], [4.1, 2.86], [4.3, 2.09], [4.1, 2.01]], "other_bands'_tops_eV": ["2.96", "3.45 (unfinished)", "4.23 (unfinished)", "4.43 (unfinished)"], "proposed_paths_that_gave_no_band": 1, "moved_with_spin": false, "rise_in_the_cell's_pressure_from_start_to_top_GPa": 0.39}}], "run_times": ["a search for paths on the learned potential PET-MAD-S 1.6 (113 atoms): 5,729 s on 16 vCPUs (Intel Xeon).", "r²SCAN relaxations and elastic bands in our DFT code, for a guest in a void, 11 runs (113 atoms): 33 to 103 s each on one H100.", "searches for saddles and their ends with a learned potential, and not DFT, 6 runs (113 atoms): 5 to 68 s each on one shared H100.", "searches for lower electronic states, and single points in r²SCAN, PBEsol and RPBE, in our DFT code, 9 runs (112 to 113 atoms): 42 to 141 s each on one H100.", "r²SCAN relaxation of an element's crystal in our DFT code (1 atoms): 19 s on 8 vCPUs (AMD EPYC).", "PBEsol relaxation of an element's crystal in our DFT code (1 atoms): 16 s on 8 vCPUs (AMD EPYC).", "RPBE relaxation of an element's crystal in our DFT code (1 atoms): 20 s on 8 vCPUs (AMD EPYC)."]}